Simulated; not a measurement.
{"material": "amorphous Al₀.₉La₀.₁O₁.₅ on 4H-SiC", "family": "amorphous insulators on GaN and silicon carbide", "design": {"channel": "4H-SiC", "host": "Al", "guest": "La", "share": 0.1, "nitrogen": 0}, "what": "one cell of amorphous Al₀.₉La₀.₁O₁.₅", "formula": "Al43La5O72", "method": "Quenched from the melt with the learned potential PET-MAD, which also gave the vibrations, and relaxed with its cell in r²SCAN (our DFT code). The gap with vibrations is from one snapshot, so its difference from the gap at rest is noisy. A gap is at Γ. It passes over one filled level for every 20 anions, and up to as many empty ones that are spread over fewer than ten atoms. Our DFT code is version 0.2.0, and VASP is version 6.6.1, in our patched build r10. PET-MAD gives forces in two ways, as the gradient of its energy and by a quicker direct prediction, which needn't agree with it. This cell was quenched with the gradient, and the glasses in the method's own check against measurements with the direct forces. The optical permittivity is from r²SCAN in VASP.", "check_against_measurements": {"summary": "Barriers for holes were compared with 18 photoemission values from three groups, mostly of simple oxides on GaN. A change of insulator within one group's values was 0.63 eV off, against 1.03 eV for predicting no change, but among the metal oxides alone it was hardly better than predicting no change. Barriers for electrons failed the same check (1.6 eV off, no better than no change), and oxynitrides, the interface's own dipole and the other properties are unchecked.", "properties": {"barrier for holes": {"bar": "missed, with an error in a change of 0.63 eV, where 0.5 was allowed and predicting no change gives 1.03", "least_change_taken_as_resolved": "0.65 eV"}}, "failed": {"barrier for electrons": "an error in a change of 1.63 eV, against a bar of 0.50 and 1.60 for predicting no change"}}, "known_limit": "Against 12 measured cases on GaN and SiC, ten of this method's conduction edges were within about 0.8 eV, as often high as low. MgO's was about 3 eV too low, and that of an oxide of Al and Ti 1.5 eV too high. So a change in the barrier for electrons between insulators was no better than predicting none.", "caveats": ["By our own rule, a cell is partly crystallised if its cations' strongest Bragg peak is over half a perfect crystal's. Glassy ones have 0.15 to 0.4 of it, and some lie between.", "The hybrid's gaps of these glasses can miss those of real films by about 2 eV either way. Silica's is 9.9 eV against a measured 8.9 (Afanas'ev and Stesmans, 2000), and MgO's barriers on GaN are 2.3 eV for holes and 0.1 for electrons, against a measured 1.2 and 2.8 (Supardan and colleagues, 2019)."], "quench_ps": 13.8, "partly_crystallised": false, "density_g_cm3": 3.392, "optical_permittivity_zz": 2.858, "gap_ev": {"r2scan": 4.48, "hse06": 5.58, "dielectric_dependent_pbe0": 7.312, "dielectric_dependent_pbe0_with_vibrations": 7.212}, "cations": {"Al": {"anions_around": 4.372, "median_bond_angstrom": 1.798}, "La": {"anions_around": 7.2, "median_bond_angstrom": 2.495}}, "largest_force_left_ev_angstrom": 0.041, "structure_from_learned_potential": {"lattice_angstrom": [[11.387, 0.0, 0.0], [0.0, 11.387, 0.0], [0.0, 0.0, 11.387]], "sites_fractional": [["O", 0.6225, 0.6976, 0.1067], ["Al", 0.2022, 0.3725, 0.0231], ["Al", 0.092, 0.4684, 0.2441], ["Al", 0.9607, 0.7879, 0.634], ["Al", 0.8101, 0.2031, 0.6321], ["O", 0.4248, 0.9306, 0.312], ["O", 0.734, 0.5956, 0.3181], ["O", 0.7457, 0.0607, 0.6266], ["O", 0.0682, 0.1979, 0.5975], ["Al", 0.3064, 0.7172, 0.8208], ["O", 0.3671, 0.471, 0.6236], ["Al", 0.3478, 0.5439, 0.2494], ["O", 0.0947, 0.3237, 0.897], ["O", 0.6052, 0.1916, 0.1943], ["Al", 0.5905, 0.1831, 0.0353], ["Al", 0.3961, 0.3795, 0.4704], ["O", 0.8964, 0.7686, 0.2426], ["Al", 0.5595, 0.5909, 0.8573], ["O", 0.4431, 0.0618, 0.5232], ["Al", 0.2214, 0.9033, 0.6944], ["O", 0.6458, 0.0823, 0.3934], ["O", 0.5208, 0.3299, 0.0647], ["O", 0.3025, 0.457, 0.1216], ["O", 0.9117, 0.7422, 0.4946], ["O", 0.2383, 0.2303, 0.0725], ["O", 0.8366, 0.8465, 0.6918], ["Al", 0.1669, 0.6839, 0.396], ["O", 0.4974, 0.6491, 0.5857], ["Al", 0.2949, 0.427, 0.7576], ["O", 0.7073, 0.619, 0.8738], ["O", 0.2288, 0.2885, 0.7167], ["O", 0.5606, 0.7391, 0.3373], ["Al", 0.7704, 0.9656, 0.7506], ["O", 0.3874, 0.6923, 0.1976], ["O", 0.9662, 0.9925, 0.4224], ["O", 0.5941, 0.8722, 0.5839], ["O", 0.8466, 0.174, 0.2597], ["O", 0.4754, 0.1022, 0.9652], ["Al", 0.6055, 0.6224, 0.2408], ["Al", 0.2765, 0.2625, 0.32], ["O", 0.6705, 0.9176, 0.8578], ["O", 0.2725, 0.056, 0.6933], ["Al", 0.8302, 0.2169, 0.8875], ["Al", 0.6891, 0.3652, 0.5012], ["Al", 0.5357, 0.4982, 0.6224], ["La", 0.6187, 0.9395, 0.2235], ["Al", 0.2054, 0.0975, 0.147], ["Al", 0.7489, 0.6713, 0.0149], ["Al", 0.3431, 0.6216, 0.534], ["O", 0.2881, 0.2637, 0.4813], ["O", 0.3134, 0.7406, 0.4285], ["O", 0.8552, 0.3901, 0.9027], ["O", 0.8873, 0.9789, 0.0999], ["Al", 0.0619, 0.2947, 0.7303], ["O", 0.4699, 0.2024, 0.7428], ["O", 0.0376, 0.4402, 0.6846], ["Al", 0.4857, 0.8078, 0.6787], ["Al", 0.9278, 0.1185, 0.1419], ["O", 0.6976, 0.5082, 0.5774], ["O", 0.5347, 0.3696, 0.5326], ["O", 0.9089, 0.2378, 0.7473], ["O", 0.0908, 0.8809, 0.6137], ["Al", 0.4501, 0.7224, 0.0541], ["Al", 0.9731, 0.3608, 0.9935], ["O", 0.8392, 0.0553, 0.8629], ["Al", 0.2007, 0.8503, 0.9929], ["Al", 0.1098, 0.575, 0.6724], ["O", 0.3257, 0.7882, 0.6624], ["O", 0.6708, 0.2352, 0.9014], ["O", 0.2138, 0.039, 0.4739], ["O", 0.2953, 0.1171, 0.2758], ["La", 0.702, 0.7051, 0.4957], ["O", 0.3702, 0.522, 0.4097], ["Al", 0.9387, 0.829, 0.1043], ["O", 0.2331, 0.577, 0.7754], ["Al", 0.4251, 0.4411, 0.0285], ["Al", 0.4382, 0.068, 0.6728], ["O", 0.1917, 0.5825, 0.2807], ["La", 0.3014, 0.154, 0.8925], ["La", 0.9989, 0.2029, 0.3957], ["O", 0.9923, 0.6614, 0.7137], ["O", 0.473, 0.7076, 0.8034], ["Al", 0.8667, 0.6065, 0.2407], ["O", 0.2345, 0.9971, 0.0341], ["Al", 0.9106, 0.8482, 0.3789], ["Al", 0.2197, 0.1728, 0.5904], ["O", 0.5113, 0.501, 0.2188], ["Al", 0.5446, 0.3429, 0.2304], ["O", 0.8452, 0.5838, 0.0915], ["Al", 0.5899, 0.2919, 0.7783], ["O", 0.2001, 0.8474, 0.8341], ["O", 0.662, 0.3429, 0.3446], ["O", 0.0931, 0.8151, 0.3736], ["O", 0.3101, 0.7358, 0.9776], ["Al", 0.7068, 0.1973, 0.314], ["O", 0.8187, 0.2671, 0.4916], ["O", 0.754, 0.8879, 0.4012], ["Al", 0.5361, 0.9618, 0.923], ["O", 0.9119, 0.2191, 0.0255], ["O", 0.6677, 0.0366, 0.0475], ["O", 0.6992, 0.3017, 0.6718], ["O", 0.4154, 0.3225, 0.3163], ["Al", 0.3558, 0.0364, 0.3999], ["O", 0.1446, 0.3349, 0.3037], ["O", 0.1779, 0.6126, 0.5389], ["Al", 0.1012, 0.9362, 0.4667], ["O", 0.9649, 0.5137, 0.3074], ["O", 0.4779, 0.5759, 0.9844], ["Al", 0.4139, 0.78, 0.3232], ["O", 0.4956, 0.8693, 0.0389], ["O", 0.3273, 0.3888, 0.9094], ["O", 0.0784, 0.8053, 0.0636], ["Al", 0.6767, 0.9823, 0.5044], ["O", 0.4644, 0.9485, 0.7708], ["La", 0.8404, 0.5064, 0.7469], ["Al", 0.7816, 0.9588, 0.976], ["O", 0.5517, 0.4544, 0.7762], ["O", 0.0705, 0.4281, 0.0922], ["O", 0.8213, 0.8068, 0.0008], ["O", 0.0657, 0.1105, 0.2051]]}, "structure_after_r2scan": {"lattice_angstrom": [[11.735, -0.108, -0.05], [-0.108, 11.05, -0.198], [-0.05, -0.198, 11.357]], "sites_fractional": [["O", 0.6472, 0.7094, 0.1257], ["Al", 0.2008, 0.3756, 0.0185], ["Al", 0.096, 0.4713, 0.2452], ["Al", 0.9622, 0.7907, 0.6282], ["Al", 0.8094, 0.2029, 0.6319], ["O", 0.4299, 0.9349, 0.3067], ["O", 0.7407, 0.5968, 0.3226], ["O", 0.7485, 0.0557, 0.6235], ["O", 0.071, 0.192, 0.5943], ["Al", 0.3046, 0.7141, 0.8173], ["O", 0.3705, 0.4761, 0.6288], ["Al", 0.3514, 0.5427, 0.2552], ["O", 0.0918, 0.3318, 0.8929], ["O", 0.6154, 0.1957, 0.1908], ["Al", 0.5934, 0.1829, 0.0334], ["Al", 0.3991, 0.3805, 0.4744], ["O", 0.8991, 0.772, 0.2385], ["Al", 0.5559, 0.5938, 0.8688], ["O", 0.4412, 0.062, 0.5197], ["Al", 0.2229, 0.8973, 0.6858], ["O", 0.6469, 0.0863, 0.3903], ["O", 0.516, 0.326, 0.0655], ["O", 0.3061, 0.4547, 0.1245], ["O", 0.9129, 0.7467, 0.4866], ["O", 0.2302, 0.2294, 0.0658], ["O", 0.833, 0.8324, 0.6866], ["Al", 0.1773, 0.6887, 0.3986], ["O", 0.5031, 0.654, 0.59], ["Al", 0.2961, 0.4259, 0.7578], ["O", 0.7008, 0.6126, 0.8841], ["O", 0.2263, 0.2871, 0.7161], ["O", 0.5608, 0.7381, 0.3461], ["Al", 0.7633, 0.9554, 0.7436], ["O", 0.3866, 0.6943, 0.2019], ["O", 0.9686, 0.9973, 0.4192], ["O", 0.5944, 0.8769, 0.5871], ["O", 0.8473, 0.1834, 0.26], ["O", 0.4791, 0.0969, 0.9657], ["Al", 0.6136, 0.6238, 0.247], ["Al", 0.2757, 0.2648, 0.3213], ["O", 0.667, 0.9028, 0.8492], ["O", 0.2771, 0.052, 0.6892], ["Al", 0.8304, 0.2187, 0.8852], ["Al", 0.6838, 0.3639, 0.5112], ["Al", 0.5342, 0.5014, 0.6317], ["La", 0.6177, 0.9317, 0.2174], ["Al", 0.1952, 0.0987, 0.1445], ["Al", 0.7526, 0.6647, 0.0237], ["Al", 0.3449, 0.6292, 0.542], ["O", 0.2886, 0.2664, 0.4823], ["O", 0.3201, 0.7479, 0.434], ["O", 0.8612, 0.395, 0.8975], ["O", 0.8788, 0.9819, 0.0972], ["Al", 0.0602, 0.2932, 0.7289], ["O", 0.4717, 0.2021, 0.7464], ["O", 0.0317, 0.4373, 0.6749], ["Al", 0.4885, 0.8032, 0.6804], ["Al", 0.925, 0.126, 0.1405], ["O", 0.6951, 0.5124, 0.592], ["O", 0.5333, 0.3695, 0.5382], ["O", 0.9099, 0.2315, 0.7449], ["O", 0.0904, 0.885, 0.6107], ["Al", 0.4227, 0.7228, 0.0546], ["Al", 0.9753, 0.37, 0.9916], ["O", 0.8309, 0.0505, 0.8593], ["Al", 0.1892, 0.8458, 0.9849], ["Al", 0.1101, 0.572, 0.6665], ["O", 0.3277, 0.777, 0.66], ["O", 0.674, 0.2372, 0.904], ["O", 0.2167, 0.0389, 0.4718], ["O", 0.2863, 0.1144, 0.2721], ["La", 0.7057, 0.7069, 0.5026], ["O", 0.3727, 0.5243, 0.4144], ["Al", 0.9358, 0.8314, 0.0996], ["O", 0.2275, 0.5727, 0.7738], ["Al", 0.4236, 0.4382, 0.0317], ["Al", 0.4375, 0.0658, 0.6698], ["O", 0.1993, 0.5831, 0.2828], ["La", 0.3093, 0.1441, 0.8957], ["La", 0.9969, 0.2176, 0.3983], ["O", 0.0002, 0.6667, 0.7085], ["O", 0.466, 0.7034, 0.8082], ["Al", 0.8698, 0.6037, 0.2439], ["O", 0.2302, 0.9927, 0.0335], ["Al", 0.9016, 0.8551, 0.3764], ["Al", 0.2198, 0.1716, 0.5888], ["O", 0.5141, 0.503, 0.2247], ["Al", 0.5441, 0.3418, 0.2349], ["O", 0.8474, 0.5724, 0.0935], ["Al", 0.5917, 0.2922, 0.7823], ["O", 0.2043, 0.8462, 0.827], ["O", 0.6581, 0.348, 0.3528], ["O", 0.1035, 0.8156, 0.3693], ["O", 0.2936, 0.7275, 0.976], ["Al", 0.7112, 0.2035, 0.3151], ["O", 0.8151, 0.2712, 0.4941], ["O", 0.7523, 0.8895, 0.4003], ["Al", 0.5409, 0.9543, 0.9217], ["O", 0.9122, 0.2249, 0.0231], ["O", 0.6629, 0.0266, 0.039], ["O", 0.6971, 0.2971, 0.6743], ["O", 0.4162, 0.3181, 0.3175], ["Al", 0.3531, 0.0376, 0.3954], ["O", 0.1478, 0.3371, 0.3053], ["O", 0.1823, 0.6136, 0.5381], ["Al", 0.0996, 0.9405, 0.4625], ["O", 0.9697, 0.5121, 0.3064], ["O", 0.4776, 0.5802, 0.9967], ["Al", 0.4202, 0.7823, 0.3306], ["O", 0.4937, 0.8578, 0.0321], ["O", 0.3261, 0.3903, 0.91], ["O", 0.0668, 0.8041, 0.0487], ["Al", 0.671, 0.9856, 0.5004], ["O", 0.4641, 0.9461, 0.7692], ["La", 0.846, 0.5211, 0.7518], ["Al", 0.7786, 0.9514, 0.9701], ["O", 0.5466, 0.4532, 0.7834], ["O", 0.0765, 0.4347, 0.0918], ["O", 0.826, 0.7991, 0.9914], ["O", 0.0596, 0.1146, 0.2016]]}, "run_times": ["r²SCAN and HSE06 on the channel's crystal in our DFT code (8 atoms): 8 s on 16 vCPUs (Intel Xeon).", "melt and quench of the insulator on the channel with PET-MAD, 10 runs (290 atoms): 788 to 1,749 s each on 16 vCPUs (AMD EPYC, Intel Xeon).", "r²SCAN relaxation of the stack in our DFT code, 10 runs (386 atoms): 160 to 285 s each on 16 vCPUs (AMD EPYC, Intel Xeon).", "melt, quench and vibrations of the glass with PET-MAD, on its energy's gradient, 6 runs (120 atoms): 4,517 to 4,738 s each on 4 vCPUs (AMD EPYC).", "r²SCAN relaxation of the glass in our DFT code, 6 runs (120 atoms): 116 to 325 s each on 16 vCPUs (AMD EPYC, Intel Xeon).", "levels of the glass in our DFT code, once with HSE06 and twice with dielectric-dependent PBE0, 6 runs (120 atoms): 191 to 395 s each on 16 vCPUs (AMD EPYC, Intel Xeon)."]}